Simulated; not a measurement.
{"formula": "Sr2CaZn9", "space_group": "R-3m", "property": "optical response and colour of a metal", "method": {"name": "r²SCAN", "program": "dft", "known_error": "In our tests on 21 metals, its reflectance near 633 nm missed the measured one by 4 percentage points in the median, but by 19 to 28 in copper, TiN and AuAl₂, and in an earlier test by 38 in VN."}, "notes": ["The spectrum is that of independent particles, without local fields or spin–orbit coupling. The free electrons' damping isn't calculated, but taken as 0.1 eV. The transitions between bands are smeared by 0.1 eV, and their lifetimes, which would smooth peaks and dips, are left out.", "A reflectance is a flat surface's at normal incidence, and the colour is that of its mirror reflection in daylight. They and ε are means over polarisations. The film is free-standing and has that mean ε, and the sunlight is AM1.5G. The sphere is far smaller than the wavelength, and a value for a range is a mean over photon energy.", "The lowest plasmon is taken as the first energy at which ε₁ rises through zero with an ε₂ under 2, or under 5 if that zero is sharp. The strongest peak of energy loss can lie far higher. Over 8 eV ε₁ often grazes zero, so the plasmon can be many eV wide, and another zero could have counted. Its energy hasn't been tested against measurement."], "values": {"unscreened_plasma_energy_of_free_electrons_eV": 4.85, "least_unscreened_plasma_energy_over_polarisations_eV": 4.48, "polarisation_of_plasmon_and_onset": "across c", "lowest_plasmon_eV": 11.3, "interband_onset_eV": null, "reflectance_percent": {"450 nm": 60, "550 nm": 73, "633 nm": 79, "650 nm": 79}, "permittivity_at_633_nm": {"ε1": -17, "ε2": 11}, "interband_ε2": {"0.5 eV": 140, "0.75 eV": 82, "1 eV": 45, "1.25 eV": 35, "1.5 eV": 23, "2 eV": 10, "3 eV": 7.6, "5 eV": 4.7}, "plasmonic_quality_−ε1/ε2_at_633_nm": 1.5, "colour_CIELAB": {"L*": 88, "a*": 2, "b*": 11, "C*": 11}, "sunlight_absorbed_by_an_opaque_piece_percent": 25, "daylight_through_a_10_nm_film_percent": 36, "width_of_hyperbolic_range_eV": 0.0, "absorption_of_a_small_sphere_in_water_um2_per_um3": {"400 to 700 nm": 22, "700 to 1350 nm": 2.7}, "mean_interband_ε2_from_800_to_2500_nm": 59}, "structure": {"cell": {"a": 5.584, "c": 26.195}, "sites": [["Sr", "6c", 0, 0, 0.1423], ["Ca", "3a", 0, 0, 0], ["Zn", "3b", 0, 0, 0.5], ["Zn", "6c", 0, 0, 0.3344], ["Zn", "18h", 0.1655, 0.8345, 0.2545]], "relaxed_in": "r²SCAN", "starting_structure": "a calculated one from the Alexandria database"}, "ground_state": {"method": "r²SCAN", "program": "dft", "energy_above_hull_meV_per_atom": 69, "magnetic_order": "none"}, "notes_on_the_results": {"notes": ["The free electrons' plasma energy is 4.85 eV (5.0 across c and 4.5 along c). The plasmon is given for light polarised across c, where the crystal conducts best. With the transitions between bands, the lowest plasmon lies at 11.30 eV, where that polarisation's ε₁ rises through zero and ε₂, with the free electrons' part, is 0.61.", "For light polarised across c, the ε₂ of the transitions between bands is already over 1 at 0.3 eV, the lowest energy that is looked at, so no onset is given. A clear window, in which it stays under 1 just above the plasmon, is looked for only where the plasmon lies under 5 eV.", "At 633 nm, depending on the polarisation, it reflects 76% across c and 83% along c, a contrast of 7 points.", "The absorption of a small sphere of it in water has no strong, clear peak between 0.5 and 5 eV, but rises to 113 μm² per μm³ by 5 eV. The sphere's plasmon needs ε₁ near −3.5 and a small ε₂."]}, "run_times": {"this_property": ["r²SCAN single point with independent-particle optics (12 atoms, 256 k-points, 156 bands, k·p interpolation between the k-points): 2.1 min on 4 vCPUs (AMD EPYC)."]}}